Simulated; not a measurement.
{"formula": "Si2BAs", "space_group": "I-42d", "property": "barrier to an atom's migration", "of": {"atom": "As", "mechanism": "vacancy", "path": "the easiest"}, "method": {"name": "r²SCAN in a supercell, on paths from nudged elastic bands in the learned potential PET-MAD", "program": "The DFT code, with UPET 0.3.1 and ASE 3.30 for the paths", "known_error": ""}, "notes": ["The barrier is the least energy, above the lowest form of one isolated vacancy, at which the hops that were found join into an endless path. The energy to make the vacancy, its binding to other defects, and zero-point motion are left out.", "The supercell has 64 atoms and repeats every 10.2 Å, with the crystal's lattice held. The supercell is neutral, but its vacancy may pass charge to the crystal's bands, and a real one may be charged.", "The potential's own figures and the size corrections come from structures that the learned potential PET-MAD relaxed and DFT didn't. The potential was trained on r²SCAN.", "Each energy has its own size correction, for the strain between the defect and its periodic copies, which the potential finds in a cell of 320 atoms.", "For such a defect a potential can be much farther from DFT than for a simple ion in a salt.", "Fixed settings of the search for hops, unless a run says otherwise: BFGS relaxes the defect's forms to 0.015 eV/Å or for 150 steps, whichever comes first. Each hop is first relaxed halfway along, in up to 5 of the roomiest ways past the atoms in between. Only hops that may bear on a barrier, and a few more, get a band, by one of those ways. Another way gets one only if its middle lies below that band's top, so a lower way can be missed. A band starts with 5 to 9 images between its ends, and has springs of 1 eV/Å² and the improved tangent. FIRE moves it to 0.3 eV/Å or for 25 steps, and then, with its top image climbing and looser limits for the others, to 0.04 eV/Å or for 80 steps. A band that passes a resting place is split there. A top image that hasn't settled is then moved on its own, by BFGS. A hop is given up if its ends relax to other places, if over 0.12 eV/Å is left on its top image, or if an atom jumps over 2.2 Å between images. In a larger cell BFGS relaxes each form and saddle to 0.01 eV/Å or for 110 steps, with a saddle kept from moving along its unstable mode, or along its band if none is found. It counts as lost there if its fastest atom's distance to one of its 4 nearest neighbours changes by over 0.3 Å. Any band still running 120 minutes into the search is stopped, and so is any relaxation at 180 minutes.", "Fixed settings of the denser bands in PET-MAD: up to 12 hops that still have no saddle, and may decide the easiest path or the barrier that was asked for, get such bands from two starts, and keep the lower. Those have 7 to 35 images between their ends, whatever number the run has set, and springs of 5 eV/Å². FIRE moves them whole for up to 250 steps, and only then do their top images climb, by BFGS. They are given up 220 minutes into the search, and in this potential the search's other two limits on time are 180 minutes longer than usual.", "Fixed settings of DFT's correction of a hop: it takes up to 10 quasi-Newton steps, which start from the potential's force constants and move no atom over 0.2 Å. They end once the next is predicted to change the energy by under 0.02 eV, or 0.06 after the last that is allowed, and that change is added. A saddle whose first forces reach 0.15 eV/Å (rms) is also tested by a step off it, if any step is left."], "caution": "The crystal's structure or ground state is in some doubt; see the notes after the results.", "structure": {"cell": {"a": 5.085, "c": 10.043}, "sites": [["Si", "8d", 0.188, 0.25, 0.125], ["B", "4a", 0, 0, 0], ["As", "4b", 0, 0, 0.5]], "relaxed_in": "r²SCAN", "starting_structure": "a calculated one from the Alexandria database"}, "values": {"barrier_eV": 2.87, "path_crosses_the_crystal": "in all three directions", "hops_calculated_in_DFT": [{"between": "two As sites", "length_Å": 3.57, "direction": "along ⟨201⟩", "saddle_above_the_lowest_form_eV": 2.87}], "neighbours_of_the_moving_atom": {"at_the_limiting_saddle": "3 Si at 2.28 to 2.57 Å, 2 more Si at 2.79 Å and 2 B at 3.01 Å", "nearest_other_atom_there": "Si at 3.23 Å", "nearest_Si_there_had_they_not_moved": "1.97 to 2.68 Å", "nearest_Si_when_it_is_on_its_lattice_site": "4 at 2.39 Å"}, "size_correction_in_the_barrier_eV": -0.01, "by_the_learned_potential_alone": {"barrier_eV": 2.4, "energies_along_the_limiting_hop_without_size_correction_eV": [0.0, 0.38, 1.62, 2.22, 2.41, 2.2, 1.54, 0.37, 0.0], "limiting_hop_bows_by_Å": 0.4}}, "ground_state": {"method": "r²SCAN", "program": "dft", "energy_above_hull_meV_per_atom": 20, "magnetic_order": "none"}, "notes_on_the_results": {"notes": ["The supercell's net moment is 0.4 μB with the vacancy at rest, and 1.0 at the saddle. Each was started from one pattern of spins, and other states of the spins or orbitals, which weren't searched, could shift the barrier.", "On the potential's vacancy and saddle, r²SCAN found forces of 0.12 eV/Å (rms). Relaxing them in r²SCAN moved atoms by up to 0.07 Å. That took 1 step for the vacancy and 1 step for the saddle.", "In the supercell the potential has 2.41 eV for the saddle that limits its own easiest path, and on the same structures, with no atom moved, a second potential, PET-OMat, has 2.56 eV.", "The search follows a limited number of forms and hops, and can miss a lower path. Of 2 candidate hops, 1 was followed to a saddle. The search dropped 1 of the 2 beforehand, for lying over about 5 eV halfway or for sliding to another resting place.", "The remaining notes are on the crystal's structure and ground state.", "In r²SCAN, a gap as narrow as this crystal's is often half the real one, or less."]}, "run_times": {"this_property": ["The learned potential PET-MAD, relaxations and nudged elastic bands for a vacancy's hops, then single points of the smaller cell in PET-OMat (63 atoms, at least 1 path, minima and saddles relaxed again with 319 atoms): 1.7 min on 16 vCPUs (AMD EPYC).", "The learned potential PET-MAD, finite-difference Hessian to precondition DFT's steps, 2 runs (63 atoms): 46 to 50 s each on 4 vCPUs (AMD EPYC).", "r²SCAN single point, 4 runs (63 atoms, 9 k-points, spin-polarised): 20 to 29 s each on 16 vCPUs (AMD EPYC), summing to 96 s.", "Together these used 59 vCPU-minutes."]}}